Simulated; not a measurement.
{"formula": "CsIrTeO6", "space_group": "Imma", "property": "altermagnetism and spin splitting", "method": {"name": "r²SCAN", "program": "dft", "known_error": "Its classing of a given order agreed with a second analysis for all 137 antiferromagnets in our tests, so it is as sure as the calculated order and structure."}, "notes": ["These values belong to the calculated collinear order, which may well not be the real one, and another order would have others.", "The values leave out spin–orbit coupling.", "The remaining notes are on the crystal's structure and ground state.", "The magnetic orders were compared without spin–orbit coupling, which is strong on Ir, and can change which is lowest.", "r²SCAN can choose the wrong magnetic order, or give one to a crystal that really has none."], "caution": "The crystal's structure or ground state is in some doubt; see the notes after the results.", "structure": {"cell": {"a": 7.121, "b": 7.274, "c": 10.141}, "sites": [["Cs", "4e", 0, 0.25, 0.6238], ["Ir", "4c", 0.25, 0.25, 0.25], ["Te", "4a", 0, 0, 0], ["O", "4e", 0, 0.25, 0.3165], ["O", "4e", 0, 0.25, 0.9309], ["O", "16j", 0.1975, 0.0496, 0.1244]], "relaxed_in": "r²SCAN", "starting_structure": "a calculated one from the Alexandria database"}, "values": {"is_altermagnet": false, "largest_spin_moment_within_a_sphere_μB": 0.67, "best_other_order_less_best_altermagnet_meV_per_magnetic_atom": -7.4}, "ground_state": {"method": "r²SCAN", "program": "dft", "energy_above_hull_meV_per_atom": 3, "magnetic_order": "antiferromagnetic"}, "notes_on_the_results": {"notes": ["In the calculated order, spins are opposed in all of the Ir–Ir pairs at 3.56 Å. The real crystal's pattern can be another.", "It isn't an altermagnet, since a translation takes one spin's atoms to the other's, which makes the two spins' bands the same at every k-point. Of the orders that were searched, the best altermagnet lies 7.4 meV per Ir higher. That compares the best order of each sort on the structure and k-points of the search's rougher runs, and so leaves out what each gains by relaxing.", "The remaining notes are on the crystal's structure and ground state.", "The ground state's band edges weren't searched for again with spin–orbit coupling, so its gap with that may be too wide.", "Without a U, the gap in r²SCAN of a compound with moments on an open d shell can be several times too narrow.", "By the formula's charges, its Ir has four 5d electrons, and in an octahedron spin–orbit coupling usually leaves such an ion with no moment (J = 0). So the real crystal may well have no moments on Ir, and no order of them. In our tests K₂OsBr₆ and Ba₂YIrO₆ kept their moments even with the coupling, though both are really non-magnetic (Warzanowski et al., doi:10.1103/PhysRevB.108.125120, 2023; and Hammerath et al., arXiv:1707.06027, 2017)."]}}